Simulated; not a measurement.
{"formula": "PuBr2", "space_group": "P-3m1", "property": "orbital make-up of the electronic states", "method": {"name": "r²SCAN+rVV10, with Löwdin's projections of the states", "program": "our DFT code", "known_error": "In our tests on 61 crystals, our DFT code and VASP agreed within 0.05 eV on a centre and 1 point on a share nine times in ten, but another choice of orbitals often changes a share by 10 to 60% of itself, and typically moves a centre by 0.1 eV, or by 0.3 for an early metal's d and 0.7 for a metal's p."}, "notes": ["Our DFT code projects the states on free atoms' orbitals, made orthogonal by Löwdin's method, and our own script averages over energy, so counts and shares are approximate.", "A shell's centre is the mean energy of the middle 80% of its filled states, over all its element's atoms, and its marks are the means around their 10% and 90% points. Its count includes its share of the bonds, so a formally empty shell has one too.", "Energies are from the Fermi level, and states are counted down to −12 eV, or −17 for Pu 6d and Br 4p. A shell may have gaps between its marks, so its centre is a mean and needn't be a level. Weight in a distant band can pull a mark far out, and the centre too.", "In reality the 5f states of Pu are much changed by spin–orbit coupling and by correlation, which are left out, so their figures are only a rough guide.", "Densities of states are of both spins, and are converged to about 5%, except beside narrow peaks and in dips. Those at the Fermi level are averaged over about 0.1 eV, so beside a steep edge they take in its tail.", "The rest of the states lies in shells that aren't named, such as most elements' outer s, or in no orbital, as between the atoms. Most metals' empty p shells aren't projected on, so their neighbours' counts and shares take in part of that weight.", "The d shell of Pu is wide enough to take in part of the neighbours' states, so its weight in the filled states and at the Fermi level can be too high.", "These states are calculated without spin–orbit coupling, which would split Br 4p.", "The remaining notes are on the crystal's structure and ground state.", "A partly filled 5f shell has several states in r²SCAN, and a calculation can end in one that is up to 0.1 eV per atom above the lowest, with another gap and another ranking of the magnetic orders. In our tests, r²SCAN's volumes for metals with moments on plutonium ran from 6% too small to 10% too large. In our tests, r²SCAN put plutonium's dihalides, Pu₂Cl₅ and Pu₂Br₅ 50 to 150 meV per atom below mixtures of the metal and the trihalide. That is doubtful, since a study of the phase diagram of Pu and PuCl₃ found no lower chloride (Los Alamos report LADC-5728).", "The ground state's moments on plutonium are the spins alone, without the orbital moments that spin–orbit coupling brings. The real moments on plutonium, and their order, may be quite different, and in many such metals they vanish.", "DFT can miss strong correlation in the 5f bands of plutonium, so the real states at the Fermi level may be quite different.", "Without a U, r²SCAN+rVV10 can turn an insulating oxide or halide with moments into a metal.", "r²SCAN+rVV10 can give a metal moments that are too large, or that the real one lacks, and can choose the wrong order."], "caution": "The crystal's structure or ground state is in some doubt; see the notes after the results.", "values": {"filled_shells": {"Pu 6d": {"electrons_per_atom": 1.9, "centre_eV": null, "lower_mark_eV": null, "upper_mark_eV": -0.6}, "Pu 5f": {"electrons_per_atom": 5.6, "centre_eV": -1.17, "lower_mark_eV": -2.1, "upper_mark_eV": -0.5}, "Br 4p": {"electrons_per_atom": 5.1, "centre_eV": -4.84, "lower_mark_eV": -5.9, "upper_mark_eV": -4.1}}, "states_at_the_fermi_level_per_eV_per_atom": null, "mean_states_per_eV_per_atom_in_ranges_from_the_fermi_level": {"−1.5 to 0 eV": 1.16, "−0.3 to 0 eV": 0.13, "0 to 0.3 eV": 1.34, "0 to 1.5 eV": 0.67}, "shares_at_the_fermi_level_percent": {"Pu 5f": 94, "Br 4p": 3, "Pu 6d": 2, "the rest": 1}, "states_at_the_fermi_level_per_eV_per_atom_of_its_element": null}, "structure": {"cell": {"a": 3.907, "c": 6.898}, "sites": [["Pu", "1a", 0, 0, 0], ["Br", "2d", "1/3", "2/3", 0.2762]], "relaxed_in": "r²SCAN+rVV10", "starting_structure": "a calculated one from the Alexandria database"}, "ground_state": {"method": "r²SCAN+rVV10", "program": "our DFT code", "energy_above_hull_meV_per_atom": 37, "magnetic_order": "ferromagnetic", "kind_of_order_is_decided_in_this_method": false}, "notes_on_the_results": {"notes": ["Part of Pu 6d lies far down, among the s bands, which pull its lower mark down to −14.5 eV, and can pull its centre too, which comes out at −4.94 eV, so neither is given as a value.", "No value is given for the states at the Fermi level, since the states vary too steeply with energy there for an average to describe them.", "Within 1.5 eV of the Fermi level the density of states, per eV and atom and averaged over about 0.1 eV, is highest (4.12) at −1.30 eV. It stays above half of that from −1.38 to −1.18 eV. Within 1.5 eV of the Fermi level it is lowest (0.17) at −0.20 eV.", "The remaining notes are on the crystal's structure and ground state.", "The magnetic order is undecided, since the lowest states are too close to rank with confidence."]}, "run_times": {"this_property": ["Our DFT code, r²SCAN+rVV10 single point with density of states (3 atoms, 605 k-points, 3,610-point k-mesh for the density of states, spin-polarised): 14 s on 16 vCPUs (Intel Xeon)."]}}